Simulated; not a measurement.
{"formula": "Ba2BiSbO6", "space_group": "Fm-3m", "property": "infrared spectrum", "method": {"name": "r²SCAN, from the harmonic vibrations at Γ and the Born charges", "program": "dft", "known_error": "In our tests of r²SCAN on 200 measured infrared and Raman lines of 41 crystals, half of the frequencies were within 1.6% and nine in ten within 7%, soft ones worst, but no intensity was compared with a measurement."}, "notes": ["By symmetry, the optical modes are A1g + Eg + 2T2g, seen in Raman spectra alone; 4T1u, seen in infrared spectra alone; and T1g + T2u, seen in neither.", "Only a few kinds of bond are examined in naming a mode's motion, so it may also stretch others.", "The lines are at their harmonic, transverse frequencies, and a negative one is imaginary. Stability away from Γ wasn't calculated. Intensities are areas, averaged over directions and for a mole of the formula as it's written. A relative one has the largest as 100, and is null where symmetry forbids the line. Only the main shares of the kinetic energy are given.", "The values leave out spin–orbit coupling.", "The remaining notes are on the crystal's structure and ground state.", "A measured crystal that otherwise matches it is reported with a distortion to a lower symmetry, which the calculated one lacks.", "A real form can lie above another if it is made at high pressure or temperature. DFT can also misrank two forms, as r²SCAN puts rutile above anatase, and hcp Co above bcc.", "With spin–orbit coupling a gap in r²SCAN is usually too narrow, so it needn't be nearer the real one than the gap without."], "caution": "Some of these results are doubtful; see the notes after them.", "values": {"infrared_active_lines": 4, "strongest_line_cm-1": null, "as_calculated_for_the_unstable_structure": {"strongest_line_cm-1": 530, "its_intensity_km_per_mol": 5254, "total_intensity_km_per_mol": 10866, "highest_polar_longitudinal_frequency_cm-1": 669, "lines": [{"frequency_cm-1": -104, "symmetry": "T1g", "relative_intensity": null, "raman_active": false, "kinetic_energy": "O 100%", "motion": "turns SbO₆ groups"}, {"frequency_cm-1": 85, "symmetry": "T1u", "relative_intensity": 28, "raman_active": false, "kinetic_energy": "Ba 57%, O 24%"}, {"frequency_cm-1": 87, "symmetry": "T2g", "relative_intensity": null, "raman_active": true, "kinetic_energy": "Ba 99%"}, {"frequency_cm-1": 143, "symmetry": "T1u", "relative_intensity": 41, "raman_active": false, "kinetic_energy": "Bi 59%, O 32%"}, {"frequency_cm-1": 193, "symmetry": "T2u", "relative_intensity": null, "raman_active": false, "kinetic_energy": "O 100%", "motion": "bends SbO₆ groups"}, {"frequency_cm-1": 301, "symmetry": "T1u", "relative_intensity": 37, "raman_active": false, "kinetic_energy": "Sb 58%, O 38%", "motion": "bends SbO₆ groups"}, {"frequency_cm-1": 332, "symmetry": "T2g", "relative_intensity": null, "raman_active": true, "kinetic_energy": "O 99%", "motion": "bends SbO₆ groups"}, {"frequency_cm-1": 530, "symmetry": "T1u", "relative_intensity": 100, "raman_active": false, "kinetic_energy": "O 93%", "motion": "stretches Sb–O antisymmetrically"}, {"frequency_cm-1": 552, "symmetry": "Eg", "relative_intensity": null, "raman_active": true, "kinetic_energy": "O 100%", "motion": "stretches Sb–O antisymmetrically"}, {"frequency_cm-1": 708, "symmetry": "A1g", "relative_intensity": null, "raman_active": true, "kinetic_energy": "O 100%", "motion": "stretches Sb–O symmetrically"}]}}, "structure": {"cell": {"a": 8.578}, "sites": [["Ba", "8c", 0.25, 0.25, 0.25], ["Bi", "4a", 0, 0, 0], ["Sb", "4b", 0.5, 0.5, 0.5], ["O", "24e", 0.2678, 0, 0]], "relaxed_in": "r²SCAN", "starting_structure": "a calculated one from the Materials Project"}, "ground_state": {"method": "r²SCAN", "program": "dft", "energy_above_hull_meV_per_atom": 7, "magnetic_order": "none"}, "notes_on_the_results": {"notes": ["No line or strength counts as a value, since the structure is unstable.", "The Born charges, as means over directions and each element's atoms, are 2.76 for Ba, 4.88 for Bi, 5.77 for Sb and −2.69 for O. A line's dipole needn't follow from the mean Born charges, since their principal values run from −4.32 to −1.88 for O. A flat surface's strongest phonon polariton, at which the permittivity is −1, lies at 643 cm⁻¹.", "An imaginary frequency means that in r²SCAN the crystal would distort along that vibration. Moving the atoms along the vibration at 104i cm⁻¹ would lower the space group to I4/m, R-3 or C2/m, or further, depending on how its components are combined.", "The remaining notes are on the crystal's structure and ground state.", "The crystal lies 7 meV per atom above another structure of this formula, a measured one (COD 2100574) in space group R-3.", "Without spin–orbit coupling, a wide gap in r²SCAN of an oxide of Bi is typically within about 10% of the measured edge of absorption."]}, "run_times": {"this_property": ["r²SCAN DFPT Γ-point phonons, permittivity and Born charges with their ground state (10 atoms, 4×4×4 k-mesh, further k-points of its own for the field's response): 51 s on 4 vCPUs (AMD EPYC)."]}}